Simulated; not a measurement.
{"formula": "ScNi4Ga2", "space_group": "Fmmm", "property": "relaxed structure and formation energy", "method": {"name": "r²SCAN", "program": "dft", "known_error": "On alloys and other crystals with few anions or none in our tests, it missed measured formation enthalpies by 0.05 eV per atom and volumes by 1.5% on average. Its competing phases and elements may have used any of our builds. Put on one zero, their energies agreed within 0.13 meV per atom in nine of ten, but about one magnetic run in fifty ended in another state."}, "notes": ["A learned potential took the relaxation's first steps, and DFT finished it. No distortion of lower symmetry was looked for, except any that an order of spins or orbitals brings, so the crystal may be unstable against one.", "The hull is built from a list of measured and predicted phases of these elements, in the same method. Most of those were relaxed by a learned potential and then loosely by DFT, which in a few left the potential's cell as it was.", "In our tests the cohesive energies of 22 transition metals missed by 0.4 eV per atom on average, and a compound carries its elements' errors in proportion.", "The states at the Fermi level are averaged over about 0.1 eV.", "A label such as Ni1 counts that element's sites, in the structure's order.", "The formation energy is relative to hcp Sc (ferromagnetic in r²SCAN, unlike the real metal; the moments lower that metal by about 40 meV per Sc atom), ferromagnetic fcc Ni and α-Ga.", "Our list of phases has no other structure of this formula, so none was compared."], "structure": {"cell": {"a": 4.874, "b": 8.215, "c": 9.035}, "sites": [["Sc", "4a", 0, 0, 0], ["Ni", "8f", 0.25, 0.25, 0.25], ["Ni", "8h", 0, 0.3025, 0], ["Ga", "8i", 0, 0, 0.3154]], "relaxed_in": "r²SCAN", "before_relaxation": {"source": "a calculated one from the Alexandria database", "space_group": "Fmmm", "cell": {"a": 4.929, "b": 8.327, "c": 9.112}, "sites": [["Sc", "4a", 0, 0, 0], ["Ni", "8f", 0.25, 0.25, 0.25], ["Ni", "8h", 0, 0.3016, 0], ["Ga", "8i", 0, 0, 0.3155]]}}, "values": {"formation_energy_eV_per_atom": -0.4, "energy_above_hull_meV_per_atom": 95, "cohesive_energy_eV_per_atom": 4.45, "band_gap_eV": 0.0, "states_at_fermi_level_per_eV_per_atom": 0.76, "unenhanced_sommerfeld_coefficient_mJ_per_K2_per_mol_of_atoms": 1.78, "density_g_per_cm3": 7.7, "volume_Å3_per_atom": 12.92, "magnetic_order": "none", "dimensions_of_bonding": 3, "is_polar": false, "nearest_neighbours_Å": {"Ni–Ga": 2.33, "Ni–Ni": 2.44, "Sc–Ni": 2.49}, "neighbours": {"Sc": "6 Ni (2 at 2.49 and 4 at 2.93 Å, the nearest two 180° apart) and 6 Ga (2 at 2.85 and 4 at 2.95 Å)", "Ni1": "6 Ni (2 at 2.44 and 4 at 2.60 Å) and 4 Ga at 2.46 Å", "Ni2": "2 Ga at 2.33 Å, 3 Sc (1 at 2.49 and 2 at 2.93 Å) and 6 Ni (2 at 2.59 and 4 at 2.60 Å)", "Ga": "6 Ni (2 at 2.33 and 4 at 2.46 Å), 2 Ga at 2.71 Å and 3 Sc (1 at 2.85 and 2 at 2.95 Å)"}, "lowest_mixture_of_other_formulas": [{"formula": "Sc6Ni16Ga7", "space_group": "Fm-3m", "share_of_atoms": 0.654, "formation_energy_eV_per_atom": -0.554, "structure_is_by_analogy": true}, {"formula": "Ni5Ga3", "space_group": "Cmmm", "share_of_atoms": 0.301, "formation_energy_eV_per_atom": -0.359, "structure_is_from": "the Materials Project"}, {"formula": "ScNi3Ga2", "space_group": "P6_3/mmc", "share_of_atoms": 0.045, "formation_energy_eV_per_atom": -0.555, "structure_is_from": "OQMD"}], "energy_above_that_mixture_meV_per_atom": 95}, "notes_on_the_results": {"notes": ["No lower state came from starting with parallel or opposed spins."]}, "run_times": {"relaxation_and_ground_state": ["The learned potential PET-OMat, first guess at the structure, which DFT may not use (7 atoms): 8 s on 4 vCPUs (AMD EPYC).", "r²SCAN single point, 11 runs: from 11 s (7 atoms, 360 k-points, light settings) to 68 s (7 atoms, 360 k-points, spin-polarised, light settings) on 4 vCPUs (Intel Xeon), summing to 6.2 min.", "r²SCAN relaxation (7 atoms, 384 k-points, 6 steps): 27 s on 4 vCPUs (Intel Xeon).", "r²SCAN relaxation (7 atoms, 1,024 k-points, 4 steps): 15 s on 16 vCPUs (Intel Xeon).", "r²SCAN single point with band energies (7 atoms, 8×8×8 k-mesh, bands at 380 k-points): 8 s on 16 vCPUs (Intel Xeon).", "Together these used 33 vCPU-minutes."]}}